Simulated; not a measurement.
{"formula": "K2S", "space_group": "Fm-3m", "property": "an insulator's quasiparticle gap, as photoemission measures it", "method": {"name": "G₀W₀, starting from the crystal as relaxed in r²SCAN+rVV10", "program": "dft", "settings": {"start": "PBE"}, "as_run": ["G₀W₀ from PBE, by the DFT code, on the structure that r²SCAN+rVV10 relaxed in the DFT code, with the screening's full dependence on frequency and without spin–orbit coupling or phonons."], "by_quantity": ["band gap, least direct gap: G₀W₀ from PBE"], "in_general": "One step of many-body perturbation theory corrects a starting functional's band edges for screened exchange and correlation. Excitons, phonons and spin–orbit coupling, which usually lower absorption edges, are left out. Started from r²SCAN it averaged 0.1 eV above 24 simple solids' measured gaps, and started from HSE06 0.3, scattering by 0.2. From r²SCAN, shallow filled d levels left gaps too narrow, by 1.4 eV in CuCl and 0.5 in ZnO, probably partly because our basis is incomplete. The DFT code calculates the quasiparticle levels. Our own scripts extrapolate them in plane waves and k-points, interpolate the corrections onto the crystal's denser bands, and for heavy atoms may estimate spin–orbit coupling from its effect in r²SCAN.", "caveats": ["One step of GW depends on its start. From PBE it usually leaves gaps too narrow, most with shallow filled d levels, or where it more than doubles PBE's gap."]}, "notes": ["G₀W₀ from PBE, by the DFT code, on the structure that r²SCAN+rVV10 relaxed in the DFT code, with the screening's full dependence on frequency and without spin–orbit coupling or phonons."], "structure": {"cell": {"a": 7.358}, "sites": [["K", "8c", 0.25, 0.25, 0.25], ["S", "4a", 0, 0, 0]], "relaxed_in": "r²SCAN+rVV10", "starting_structure": "a measured one from the Crystallography Open Database"}, "values": {"band_gap_by_G₀W₀_from_PBE_in_eV": 4.14, "least_direct_gap_by_G₀W₀_from_PBE_in_eV": 4.29, "excess_of_the_least_direct_gap_over_the_band_gap_by_G₀W₀_from_PBE_in_eV": 0.16}, "notes_on_the_results": {"notes": ["Band gap by G₀W₀: 4.14 eV, indirect, from X to Γ. The least direct gap is 4.29 eV, at Γ.", "In PBE, G₀W₀'s two edge states lie 2.43 eV apart. With bare exact exchange in place of PBE's exchange and correlation they would lie 9.0 eV apart, so screening takes back 4.9 eV. The quasiparticles' weights Z are 0.74 at the top and 0.82 at the bottom.", "Convergence: 64 k-points, with the screening and the empty bands cut off at 100 eV, give an unconverged 3.94 eV. Extrapolating the mesh, from 27 and 64 points, changes that by 0.00 eV. Extrapolating the basis, by runs with harder PAW files and cutoffs of up to 400 eV on a coarser mesh, and by a remainder that is fitted to higher cutoffs in small cells, changes it by +0.20 eV. The numerical error is about ±0.05 eV, mostly from the basis."], "on_the_method": {"caveats": ["The numerical error is about ±0.05 eV, mostly from the basis."], "uncertainty_of_the_calculation": {"band gap": "0.05 eV"}}}, "run_times": {"this_calculation": ["G₀W₀@PBE quasiparticle energies with their ground state, 6 runs (3 atoms): from 5 s (2×2×2 k-mesh, 238 bands, 100 eV screening cutoff) to 8.2 min (2×2×2 k-mesh, 1,821 bands, 400 eV screening cutoff) on 4 vCPUs (Intel Xeon), summing to 11 min.", "r²SCAN+rVV10 single point with band energies (3 atoms, 5×5×5 k-mesh, bands at 3 k-points): 5 s on 4 vCPUs (Intel Xeon).", "Together these used 44 vCPU-minutes."]}}